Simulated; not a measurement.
{"material": "amorphous SiO₂/largely crystalline HfO₂ with an oxide layer of 75% Na and 25% Ga", "family": "dipole layers between amorphous silica and largely crystalline hafnia", "design": {"dopant": "Ga", "codopant": "Na", "share": 75}, "added_cations_1e14_per_cm2": {"Ga": 1.81, "Na": 5.44}, "method": "Learned potentials made this structure. NEP89 quenched the two films, and PET-MAD relaxed them, and then, with every mass set to 25 u, melted the middle of the stack at 5000 K, held it at 3200 K for 4.5 ps, cooled it to 1400 K in 9 ps and then to 100 K, and relaxed it. r²SCAN at 500 eV (PAW, Γ point, dipole correction) then relaxed it for up to 12 steps, towards 0.12 eV/Å. Atoms tagged 0 stayed where the potentials put them, and those tagged 2 moved as one body. The undoped stacks' and crystalline oxides' values were calculated beforehand in the DFT code, with the same PAW files. A threshold shift is the vacuum step of a blank, which is the same stack with a layer of HfO₂, less this stack's.", "check_against_measurements": "This method missed its check: for six elements, differences between mean shifts were 0.32 V off, where 0.25 was allowed and predicting no change gives 0.44. That supports a large change's direction, and not its size. The other quantities are unchecked. No measured shift was compared for Ga. No measured shift was compared for Na.", "limits": "There is no silicon channel, gate metal or fixed charge, and the layer was put at the interface by hand. The potentials have no explicit long-range electrostatics. PET-MAD's energies favour large dipoles more than r²SCAN's do, so it probably exaggerates differences between layers. The slab's free faces can set its gap. The melt's height is fixed by an assumed volume for each oxide, which the added thickness mostly repeats.", "note": "This is one small glass. Its step scatters from glass to glass by 0.6 to 1.2 V, depending on the layer, so only the mean of many is a prediction. A state's shares are as the DFT code divides it among the atoms, and another division would give other shares.", "zero_of_the_shifts": "The blank only adds HfO₂ to HfO₂, which should shift nothing, yet its vacuum step lies 0.26 ± 0.05 V from that of the stack with no layer, for an unknown cause. So the zero of these shifts is unsure by about that much, and those from the blank were mostly more negative than the measured ones.", "threshold_shift_of_all_cells_V": {"mean": -1.174, "standard_error": 0.081, "cells": 125, "mean_from_the_stack_with_no_layer": -0.91}, "r2SCAN": {"vacuum_step_hafnia_less_silica_eV": 0.136, "slab_gap_eV": 3.644, "highest_filled_state_shares": {"O": 0.95, "Si": 0.0, "Hf": 0.03, "Ga": 0.01, "Na": 0.01}, "lowest_empty_state_shares": {"O": 0.64, "Si": 0.29, "Hf": 0.0, "Ga": 0.0, "Na": 0.07}, "threshold_shift_V": -1.307, "largest_force_left_eV_per_angstrom": 0.072, "dopants": {"Ga": {"effective_coordination_number": 4.32, "oxygen_bond_angstrom": 1.891, "share_of_its_oxygens_on_Si": 0.0, "share_of_its_oxygens_on_Hf": 1.0}, "Na": {"effective_coordination_number": 3.74, "oxygen_bond_angstrom": 2.35, "share_of_its_oxygens_on_Si": 0.57, "share_of_its_oxygens_on_Hf": 0.52}}, "Si_O_Si_bridges": 45, "oxygens_on_one_Si": 6, "O_O_bonds": 0}, "structure_from_the_learned_potentials": {"cell_angstrom": [10.5, 10.5, 28.0], "elements": "O O O O O Si Si O O O O O O O Si O O Si O O O Si Si Si Si O O Si O O O Si O Si O O O O O O O Si O O O Si O Si O O Si Si O O Si O Si O O Si Si O O O Si O Si O O Si O Si Hf Hf Hf Hf Hf O O O O Hf O O Hf O Hf Hf Hf O O O O Hf O Hf O O O O O O O O O O O O O O O Hf Hf O Hf O Hf O O O Hf O Hf O O O O Hf O Hf O Hf Hf Hf O O O O O O O O O Hf Ga O O O Na Na Ga Na O O Na O Na Na", "tags": "11101111001111100001111010001011000001101101100001000001001011000110000121212121212221212211122211122221221121121221221211112211111121221221221111111111111111", "positions_angstrom": [[4.775, 1.488, 12.934], [2.519, 9.702, 10.539], [2.281, 4.531, 9.944], [6.349, 4.383, 5.702], [6.902, 9.063, 9.12], [3.334, 6.9, 12.597], [1.969, 4.388, 11.577], [4.385, 6.891, 11.328], [3.03, 7.819, 6.054], [0.044, 4.913, 8.432], [3.085, 0.855, 8.483], [8.557, 3.958, 12.448], [10.415, 0.396, 9.8], [6.534, 5.345, 11.512], [1.953, 9.722, 12.061], [4.617, 9.996, 6.222], [5.6, 1.878, 5.708], [1.66, 4.864, 8.489], [2.139, 3.711, 7.456], [2.085, 5.953, 12.12], [6.696, 8.092, 11.506], [6.92, 4.037, 12.418], [2.562, 9.779, 8.933], [7.954, 4.515, 5.966], [5.95, 6.757, 10.961], [3.749, 8.804, 8.403], [10.024, 2.492, 7.388], [2.183, 3.877, 5.835], [6.573, 2.722, 11.527], [4.959, 3.397, 7.781], [0.287, 9.58, 12.106], [9.584, 3.199, 11.42], [3.728, 3.622, 5.406], [8.817, 10.15, 6.102], [9.662, 0.844, 5.37], [1.021, 2.878, 5.24], [1.15, 9.013, 8.401], [2.17, 0.614, 12.743], [6.277, 6.561, 9.348], [2.187, 6.271, 7.893], [0.345, 4.185, 11.534], [5.38, 1.581, 11.481], [5.723, 0.973, 8.181], [9.554, 8.416, 9.789], [5.836, 0.109, 10.961], [6.803, 7.678, 8.253], [1.872, 5.429, 5.427], [10.202, 9.527, 8.885], [5.679, 7.827, 7.084], [3.091, 0.102, 15.224], [5.149, 3.364, 6.154], [10.038, 2.383, 5.76], [9.385, 9.998, 7.603], [8.171, 4.303, 7.582], [5.798, 0.552, 6.599], [4.528, 2.241, 10.207], [9.48, 3.697, 8.33], [8.848, 3.365, 5.22], [9.844, 1.691, 11.917], [4.233, 8.568, 6.889], [6.995, 9.496, 10.689], [9.037, 3.278, 9.848], [7.244, 10.468, 6.219], [8.555, 5.945, 5.45], [9.135, 7.288, 6.169], [2.724, 3.36, 12.482], [4.422, 1.845, 8.656], [8.223, 7.359, 7.528], [0.26, 7.228, 6.346], [1.817, 6.752, 6.382], [8.934, 8.699, 5.367], [9.825, 0.164, 11.295], [0.98, 1.41, 22.344], [5.122, 4.9, 18.645], [3.574, 3.16, 21.259], [0.036, 8.297, 18.562], [8.822, 6.66, 21.236], [3.65, 3.386, 18.964], [2.458, 4.908, 20.963], [8.781, 4.962, 17.158], [7.703, 4.911, 20.951], [2.654, 3.461, 16.892], [4.945, 3.164, 22.732], [7.387, 10.154, 22.769], [6.239, 1.408, 22.355], [9.31, 10.165, 19.058], [3.575, 6.662, 21.256], [7.623, 3.06, 17.644], [8.82, 10.16, 21.235], [2.131, 3.157, 22.78], [6.618, 6.515, 15.67], [6.337, 6.473, 18.698], [4.249, 10.169, 19.034], [6.24, 4.91, 22.352], [10.189, 3.159, 22.711], [0.984, 4.907, 22.346], [1.335, 5.049, 17.134], [9.404, 8.098, 16.879], [3.835, 5.352, 16.944], [4.984, 1.416, 20.774], [4.985, 8.41, 20.772], [7.388, 6.66, 22.767], [2.13, 6.66, 22.773], [4.172, 8.554, 16.968], [7.704, 8.409, 20.948], [10.232, 1.413, 20.754], [6.232, 3.248, 19.183], [3.79, 6.683, 19.103], [10.232, 8.414, 20.756], [6.544, 1.324, 17.535], [8.834, 2.276, 16.131], [6.241, 8.407, 22.351], [7.788, 6.938, 17.288], [7.388, 3.161, 22.769], [0.983, 8.411, 22.343], [6.877, 8.71, 17.714], [3.573, 10.163, 21.255], [4.944, 10.163, 22.727], [4.103, 6.463, 13.942], [2.129, 10.16, 22.776], [2.79, 10.004, 17.121], [1.536, 9.968, 18.967], [4.96, 1.611, 18.652], [9.063, 6.694, 19.082], [10.19, 6.661, 22.71], [4.944, 6.661, 22.732], [9.049, 3.185, 19.118], [5.216, 8.304, 18.624], [1.022, 6.583, 19.033], [5.18, 5.149, 15.268], [0.464, 0.291, 16.775], [10.277, 4.92, 18.538], [8.821, 3.16, 21.236], [0.323, 0.956, 18.825], [2.456, 1.412, 20.961], [10.232, 4.908, 20.758], [6.123, 4.208, 16.876], [2.459, 8.413, 20.962], [4.982, 4.914, 20.773], [0.802, 2.756, 17.898], [10.188, 10.166, 22.709], [7.703, 1.409, 20.958], [1.636, 8.166, 17.076], [3.097, 1.839, 14.028], [2.417, 6.561, 17.728], [3.933, 3.383, 15.25], [1.507, 2.658, 15.25], [3.34, 1.512, 17.407], [6.474, 4.15, 9.347], [8.158, 10.312, 17.017], [0.102, 1.992, 16.154], [8.577, 4.34, 14.916], [6.39, 4.195, 13.894], [8.277, 10.213, 11.36], [0.064, 6.959, 10.973], [2.63, 8.393, 12.789], [4.643, 8.713, 14.801], [0.392, 8.857, 15.313]]}, "structure_after_r2SCAN": {"cell_angstrom": [10.5, 10.5, 28.0], "elements": "O O O O O Si Si O O O O O O O Si O O Si O O O Si Si Si Si O O Si O O O Si O Si O O O O O O O Si O O O Si O Si O O Si Si O O Si O Si O O Si Si O O O Si O Si O O Si O Si Hf Hf Hf Hf Hf O O O O Hf O O Hf O Hf Hf Hf O O O O Hf O Hf O O O O O O O O O O O O O O O Hf Hf O Hf O Hf O O O Hf O Hf O O O O Hf O Hf O Hf Hf Hf O O O O O O O O O Hf Ga O O O Na Na Ga Na O O Na O Na Na", "tags": "11101111001111100001111010001011000001101101100001000001001011000110000121212121212221212211122211122221221121121221221211112211111121221221221111111111111111", "positions_angstrom": [[4.796, 1.541, 12.907], [2.506, 9.841, 10.477], [2.302, 4.574, 9.922], [6.349, 4.383, 5.702], [6.903, 9.07, 9.11], [3.274, 7.091, 12.447], [1.982, 4.528, 11.54], [4.295, 7.021, 11.152], [3.03, 7.819, 6.054], [0.044, 4.913, 8.432], [3.083, 0.876, 8.385], [8.526, 4.108, 12.332], [10.363, 0.414, 9.785], [6.381, 5.361, 11.449], [1.957, 9.939, 11.998], [4.617, 9.996, 6.222], [5.6, 1.878, 5.708], [1.66, 4.864, 8.489], [2.139, 3.711, 7.456], [2.007, 6.126, 12.024], [6.664, 8.092, 11.476], [6.881, 4.093, 12.353], [2.561, 9.811, 8.884], [7.954, 4.515, 5.966], [5.871, 6.793, 10.904], [3.749, 8.804, 8.403], [10.024, 2.492, 7.388], [2.183, 3.877, 5.835], [6.58, 2.759, 11.47], [4.959, 3.397, 7.781], [0.295, 9.708, 12.113], [9.576, 3.271, 11.405], [3.728, 3.622, 5.406], [8.817, 10.15, 6.102], [9.662, 0.844, 5.37], [1.021, 2.878, 5.24], [1.15, 9.013, 8.401], [2.139, 0.882, 12.567], [6.263, 6.561, 9.312], [2.187, 6.271, 7.893], [0.38, 4.191, 11.539], [5.388, 1.613, 11.455], [5.723, 0.973, 8.181], [9.561, 8.409, 9.78], [5.851, 0.137, 10.944], [6.803, 7.678, 8.253], [1.872, 5.429, 5.427], [10.202, 9.527, 8.885], [5.679, 7.827, 7.084], [3.043, 0.36, 15.02], [5.149, 3.364, 6.154], [10.038, 2.383, 5.76], [9.385, 9.998, 7.603], [8.171, 4.303, 7.582], [5.798, 0.552, 6.599], [4.505, 2.228, 10.183], [9.48, 3.697, 8.33], [8.848, 3.365, 5.22], [9.751, 1.753, 11.914], [4.233, 8.568, 6.889], [6.982, 9.501, 10.684], [9.043, 3.28, 9.832], [7.244, 10.468, 6.219], [8.555, 5.945, 5.45], [9.135, 7.288, 6.169], [2.88, 3.589, 12.394], [4.416, 1.852, 8.634], [8.223, 7.359, 7.528], [0.26, 7.228, 6.346], [1.817, 6.752, 6.382], [8.934, 8.699, 5.367], [9.791, 0.234, 11.29], [0.931, 1.839, 22.055], [5.091, 5.317, 18.391], [3.526, 3.59, 20.97], [-0.04, 8.716, 18.278], [8.774, 7.09, 20.947], [3.609, 3.805, 18.666], [2.409, 5.338, 20.675], [8.749, 5.372, 16.887], [7.654, 5.34, 20.662], [2.607, 3.86, 16.658], [4.896, 3.594, 22.444], [7.338, 10.584, 22.48], [6.19, 1.838, 22.066], [9.243, 10.589, 18.758], [3.526, 7.091, 20.967], [7.59, 3.453, 17.398], [8.772, 10.589, 20.946], [2.083, 3.587, 22.491], [6.626, 6.835, 15.328], [6.305, 6.892, 18.398], [4.213, 10.573, 18.718], [6.191, 5.339, 22.064], [10.141, 3.589, 22.422], [0.935, 5.337, 22.057], [1.302, 5.474, 16.855], [9.345, 8.509, 16.571], [3.809, 5.74, 16.667], [4.936, 1.846, 20.485], [4.936, 8.84, 20.483], [7.34, 7.09, 22.478], [2.081, 7.09, 22.484], [4.064, 8.85, 16.746], [7.655, 8.839, 20.659], [10.183, 1.843, 20.465], [6.202, 3.646, 18.936], [3.749, 7.08, 18.825], [10.184, 8.843, 20.467], [6.486, 1.736, 17.246], [8.801, 2.682, 15.873], [6.192, 8.837, 22.062], [7.741, 7.348, 16.968], [7.339, 3.591, 22.48], [0.935, 8.84, 22.055], [6.783, 9.112, 17.321], [3.524, 10.593, 20.966], [4.895, 10.593, 22.438], [4.082, 6.681, 13.755], [2.08, 10.59, 22.488], [2.741, 10.364, 16.936], [1.468, 10.398, 18.725], [4.913, 2.025, 18.366], [9.011, 7.134, 18.778], [10.142, 7.091, 22.421], [4.895, 7.091, 22.443], [9.031, 3.596, 18.835], [5.189, 8.698, 18.348], [0.976, 7.016, 18.751], [5.173, 5.438, 15.056], [0.416, 0.694, 16.514], [10.24, 5.355, 18.257], [8.772, 3.59, 20.947], [0.254, 1.381, 18.546], [2.408, 1.842, 20.672], [10.183, 5.338, 20.469], [6.107, 4.612, 16.666], [2.41, 8.843, 20.674], [4.934, 5.344, 20.484], [0.759, 3.174, 17.607], [10.139, 10.595, 22.42], [7.654, 1.839, 20.669], [1.549, 8.592, 16.817], [3.106, 2.086, 13.931], [2.381, 6.992, 17.446], [3.936, 3.664, 15.077], [1.482, 3.014, 14.975], [3.263, 1.899, 17.148], [6.459, 4.161, 9.343], [8.096, 10.732, 16.707], [0.066, 2.392, 15.888], [8.566, 4.756, 14.72], [6.395, 4.296, 13.828], [8.278, 10.185, 11.367], [0.008, 7.148, 11.211], [2.631, 8.593, 12.686], [4.645, 9.009, 14.623], [0.33, 9.342, 15.053]]}, "run_times": ["melt and quench of 2 cells with the learned potential PET-MAD, 64 runs (158 atoms): 2,685 to 6,241 s each on 4 vCPUs (AMD EPYC, Intel Xeon).", "r²SCAN relaxation, 125 runs (158 atoms): 138 to 780 s each on 16 vCPUs (AMD EPYC, Intel Xeon).", "HSE06 single point, 4 runs (158 atoms): 514 to 1,085 s each on 16 vCPUs (AMD EPYC, Intel Xeon)."]}